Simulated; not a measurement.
{"formula": "Zr2WO4(PO4)2", "space_group": "Pbcn", "property": "point defect", "of": {"defect": "C on O's site", "site": ["O", "8d", 0.0701, 0.3503, 0.8727]}, "method": {"name": "r²SCAN supercell at one k-point, searched from several starting structures in PBEsol, relaxed in VASP, given its energies by single points in our DFT code, corrected for its size, and set against HSE06's band edges", "program": "VASP 6.6.1 for the supercells' structures, with our DFT code for their energies, our DFT code for the band edges and the permittivity, and pydefect 0.10.1 for the correction", "known_error": "Twenty-four acceptors' levels were 0.26 eV from measured ones on average, and mostly too deep; formation energies were 0.5 eV off for Schottky and Frenkel pairs, nearly all in halides, and a like calculation of neutral oxygen vacancies was 0.8 eV off. All those tests but the oxygen vacancies' had VASP's energies for the supercells, and not our DFT code's. The cells weren't relaxed again in our DFT code, which would usually change the energies only slightly. A capture's relaxation and emission peak are more sensitive to that."}, "notes": ["The remaining notes are on the crystal's structure and ground state.", "In a wide-gap oxide of Ti, V, Nb, Ta, Mo or W, the gap in r²SCAN is typically 0 to 15% below the measured edge of absorption, by our tests."], "caution": "Some of these results are doubtful; see the notes after them.", "structure": {"cell": {"a": 12.385, "b": 9.23, "c": 9.407}, "sites": [["Zr", "8d", 0.1307, 0.226, 0.0479], ["W", "4c", 0, 0.5384, 0.25], ["P", "8d", 0.1433, 0.1169, 0.3947], ["O", "8d", 0.0279, 0.1698, 0.4168], ["O", "8d", 0.0701, 0.3503, 0.8727], ["O", "8d", 0.0939, 0.4263, 0.1602], ["O", "8d", 0.1517, 0.0449, 0.9289], ["O", "8d", 0.1764, 0.1412, 0.239], ["O", "8d", 0.2192, 0.2008, 0.4935]], "relaxed_in": "r²SCAN", "starting_structure": "a calculated one from the Materials Project"}, "values": {"host_band_gap_eV": 5.28, "stable_charges": null, "transition_levels": [{"charges": "+4/+3", "above_valence_band_eV": 1.71, "below_conduction_band_eV": 3.56}, {"charges": "+3/+2", "above_valence_band_eV": null, "below_conduction_band_eV": null}, {"charges": "+2/+1", "above_valence_band_eV": null, "below_conduction_band_eV": null}, {"charges": "+1/0", "above_valence_band_eV": 2.81, "below_conduction_band_eV": 2.46}, {"charges": "0/-1", "above_valence_band_eV": 3.29, "below_conduction_band_eV": 1.98}, {"charges": "-1/-2", "above_valence_band_eV": 3.98, "below_conduction_band_eV": 1.29}], "formation_energy_with_fermi_level_at_valence_band_top_eV": {"+4": -3.43, "+3": -1.72, "+2": null, "+1": 3.05, "0": 5.86, "-1": 9.16, "-2": 13.14}, "formation_energy_with_fermi_level_in_mid_gap_eV": null, "growth_for_these_energies": {"favours_the_defect": "most", "chemical_potentials_from_elements_at_0_K_eV": {"C": 0.0, "O": -2.29}, "in_equilibrium_with": ["elemental C", "solid WO₃ from the Materials Project", "solid W₉O₂₆ (structure by analogy)"]}, "unpaired_electrons": {"+4": 0, "+3": 1, "+2": 0, "+1": 1, "0": 2, "-1": 1, "-2": 0}, "capture_of_a_carrier": {"charge_before": 0, "captures": "hole", "zero_phonon_line_eV": 2.81, "relaxation_energy_eV": null, "mean_phonon_energy_meV": null, "huang_rhys_factor": null, "classical_barrier_to_nonradiative_capture_eV": null, "emission_peak_if_radiative_eV": null, "emission_width_at_300_K_eV": null}}, "ground_state": {"method": "r²SCAN", "program": "our DFT code", "energy_above_hull_meV_per_atom": 5, "magnetic_order": "none"}, "notes_on_the_results": {"notes": ["Charges from +4 to −2 were calculated, in a supercell of 68 atoms whose images lie 9.2 Å apart. There, at one mean-value k-point, away from Γ, VASP relaxed 28 defect structures with PBEsol, and then, with r²SCAN, the best at each charge that the defect held. A relaxation stops, often at its first step in the second functional, once it is predicted to gain under 4 meV more in the first or 8 meV in the second, and that gain is counted. One that runs out of steps may have up to 50 meV left. The size correction (after Kumagai and Oba) uses a static permittivity of 8.0 to 9.4 by axis. Of three sites it is on the one that is lowest at a charge of −2, by 0.27 and 1.51 eV in PBEsol. Its other charges were started only there, and on another site its levels may differ. Of the six sites that O has, only three were calculated.", "Aligned by the mean electrostatic potential, HSE06's valence-band top lies 0.78 eV below r²SCAN's, and its conduction-band bottom 0.36 eV above r²SCAN's, whose gap is 4.14 eV with the supercell's settings. These values leave out spin–orbit coupling, which narrows the ground state's gap by 0.02 eV. Unless it is said below, a deep level stays put while those edges move, so its depth changes by that edge's shift.", "The formation energies and levels are from single points in our DFT code with r²SCAN, at the same k-point, on the structures that VASP relaxed: the perfect cell's and the defect's at charges of +4, +3, +2, +1, 0, −1 and −2. The elements' energies are our DFT code's too, as the chemical potentials are. The structures, the spins, the orbitals that decide which states count and the relaxation that follows a capture are VASP's. So are r²SCAN's own gap and band edges above, and the energy by which the perfect crystal traps a carrier, which therefore compares only roughly with the energies here.", "At a charge of −2, it has 1 W at 1.77 Å and 1 Zr at 2.12 Å, where O had 1 W at 1.77 Å and 1 Zr at 2.14 Å. At a charge of −1, with one unpaired electron and 53% of the atoms' spin on one C, it has 1 W at 1.85 Å and 1 Zr at 2.23 Å, where O had 1 W at 1.77 Å and 1 Zr at 2.14 Å. At a charge of 0, with two unpaired electrons and 57% of the atoms' spin on one C, it has 1 W at 1.93 Å and 1 Zr at 2.29 Å, where O had 1 W at 1.77 Å and 1 Zr at 2.14 Å. At a charge of +1, with one unpaired electron and 47% of the atoms' spin on one C, it has 1 O at 1.37 Å and 1 Zr at 2.30 Å, where O had 1 W at 1.77 Å and 1 Zr at 2.14 Å (of which 1 W is now 2.04 Å away), and lies 0.8 Å off the site, and one O atom has moved 0.9 Å towards the defect's site. At a charge of +3, with one unpaired electron and 44% of the atoms' spin on one C, it has 2 O at 1.36 Å, where O had 1 W at 1.77 Å and 1 Zr at 2.14 Å (of which 1 Zr is now 4.05 Å away and 1 W is now 2.14 Å away), and lies 1.3 Å off the site, and one Zr atom has moved 2.0 Å away from the defect's site.", "These energies put the crystal 5 meV per atom above its competing phases of other formulas, which is within the functional's error, so it is taken as level with them, which narrows the chemical potentials' range or fixes them.", "At a charge of 0 the defect can capture a hole from the valence-band top, which frees 2.81 eV. The energy that the atoms then give to phonons is uncertain, since before they move the captured carrier may lie partly in a band, so it isn't given, and nor is what follows from it. Any error in HSE06's gap passes into these energies. The hole is taken from its band's edge, though by this method it first traps itself in this crystal, by 0.88 eV, which would lower the zero-phonon line by as much.", "The closed shell at a charge of +2 came out unstable beside a stable open one, from whose structure it wasn't started. So a lower form or spin of it may have been missed, and its energy and levels aren't settled. That charge may be the lowest in mid-gap, so the energy there isn't settled.", "These numbers aren't settled, and are only for information. The charges that came out stable are +4, +3, +1, 0, −1 and −2. Counted from the valence-band top, the runs put the level (+3/+1) at 2.38 eV.", "O₂ is taken as no richer than at 1000 K and 1 bar, and all else is at 0 K. With the Fermi level near enough to the valence-band top its energy may be below zero, and if so it would form until it had pushed the Fermi level back.", "The size correction reaches 2.6 eV, so the energy at a charge of +4 is less sure. Its structure at a charge of +4 and +2 isn't described here, and may differ by bonds that are broken or made. No charge more positive than +4 was calculated, though it may reach one, so a level may be missing, and the formation energy too high. Each charge's spin was chosen at a k-point that splits degenerate levels, and in PBEsol unless another came close there, so a higher one may be the true one. Only the nearest neighbours are listed, so longer bonds may be left out. In such a compound of W, HSE06's gap may be too wide as well as too narrow, and the levels' depths err with it. The edges' error also passes into the formation energies of charged states, and of those with a shallow or localised carrier.", "At one or more charges, the potentials at the distant atoms, on which the correction for the supercell's size is aligned, disagree among themselves. So that correction is unusually uncertain there, and the values that it's likeliest to spoil aren't given."]}, "run_times": {"this_property": ["Our DFT code, HSE06 single point with band energies (68 atoms, 4 k-points, bands at 3 k-points): 6.5 min on 32 vCPUs (AMD EPYC).", "Our DFT code, r²SCAN single point with band energies (68 atoms, 24 k-points, bands at 4 k-points): 24 s on 16 vCPUs (AMD EPYC).", "Our DFT code, r²SCAN DFPT Γ-point phonons, permittivity and Born charges with their ground state (68 atoms, 8 k-points, further k-points of its own for the field's response): 4.9 min on 16 vCPUs (AMD EPYC).", "pydefect, finite-size charge corrections, 34 runs: 2 to 4 s each on 4 vCPUs (AMD EPYC), summing to 96 s.", "Our DFT code, r²SCAN single point, 8 runs (68 atoms, 1 k-point): from 30 s (charged cell) to 2.0 min (spin-polarised, charged cell) on 4 vCPUs (Intel Xeon), summing to 8.6 min.", "Its runs, timed or not, include those on the perfect crystal, and any on an element, but not those behind its hull of competing phases."]}}